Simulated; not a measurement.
{"title": "Selective deposition: MoCl₅ [molybdenum pentachloride] on a layer of the inhibitor Hacac [acetylacetone (enol)] on bare C54-TiSi₂(001)", "layer": {"each_molecule_binds_by": "Hacac → C₅H₇O₂* + H*", "molecules_in_the_full_cell": 4, "molecules_per_nm2": 2.6, "note": "The layer is taken as given here, whether or not it would form and last at a process's temperature."}, "notation": "A star marks what is bound to the surface, and an inhibitor's group is written as its formula in square brackets.", "series": [{"series": "Selective deposition: MoCl₅ [molybdenum pentachloride] on a layer of Hacac [acetylacetone (enol)] on each surface", "what_changes": "the surface"}, {"series": "Selective deposition: each precursor on a layer of Hacac [acetylacetone (enol)] on bare C54-TiSi₂(001)", "what_changes": "the precursor"}, {"series": "Selective deposition: MoCl₅ [molybdenum pentachloride] on a layer of each inhibitor on bare C54-TiSi₂(001)", "what_changes": "the inhibitor"}], "method": {"slab": "The slab was cut from the bulk crystal, with 4 atomic layers. The lowest 2 are held at the bulk's places. Learned potentials proposed the layer's packing. For this record DFT relaxed all but the 48 held atoms of the slab's 156 (Ti₃₂Si₆₄C₂₀H₃₂O₈), in a periodic cell of 12.55 by 12.62 Å at 98° (1.57 nm²) that is 27.5 Å high. Those atoms and that height are the full layer's.", "dft": "Plane-wave PAW DFT, with a cutoff of 540 eV (around which the plane waves fade out), a 2×2 mesh of k-points shifted from Γ by 0.5 and 0.5 of a step, Gaussian smearing of 0.2 eV and a dipole correction. Each gas is one molecule in a box, at the same cutoff. Structures were converged on r²SCAN+rVV10's own forces, to 0.05 eV/Å, or at worst 0.1, unless a doubt says otherwise, by our optimiser, in which a learned potential only chooses the next point. Each energy is then a single point with a search for lower electronic states, magnetic ones included. The values in optB88-vdW and rev-vdW-DF2 are such single points on r²SCAN+rVV10's structures, and not those methods' own minima or saddles.", "search": "The structures were proposed by the potential PET-MAD (PET-MAD-S 1.6, learned from r²SCAN without spin), with D3(BJ) added. For binding, the whole precursor was dropped on the layer from up to 32 starts, and the lowest were briefly annealed with the layer. A reaction's own start counts as bound too, unless the potential's way in to it has a hump that would hinder it. A lower start behind such a hump is noted, or listed as a reaction if it binds by over 1.8 eV. Each search's energies count from the lowest, in DFT, of a few forms of the layer alone, among them any lower one that it had itself made. These reactions were searched, unless a note says otherwise: the sort that is fastest on the clean face and up to two others, at the roomiest places that the layer leaves, and the likeliest of a few sorts of attack on the inhibitor. For each, the precursor was lowered into the layer from up to 32 starts, held with its bonds half made, and annealed. The lowest structures were climbed to saddles, or scanned along those bonds. Where the top was low, the precursor was also drawn back out by stages, to look for a higher point on its way in. DFT then converged the best path's top and its products, but didn't follow the path between them. A saddle has a negative curvature in DFT along the reacting bonds, and may have soft unstable motions besides. Where none was reached, the top is a structure that springs held, without the springs' energy, which can lie above or below the true saddle. Where the way in has a top too, the values are for the one whose free energy at 500 K is estimated to be higher, and each rate takes whichever is higher by its own method and temperature. A second learned potential also annealed some of the best structures, and its structure is used where DFT found that clearly lower. A lower pose or path, or another reaction altogether, may exist.", "states": "All of these are r²SCAN+rVV10's, unless a key names another method. An atom's number is its place in the cell, and a bonded neighbour is any atom within about 1.3 times the sum of the covalent radii, which at a saddle can be a mere contact. Energies count from the surface before the step, with any arriving gas far away. Atoms' moments are Hirshfeld's. The dipole is the whole cell's, and is positive where its positive end is on top. The room above a site is the mean distance to the inhibitors' nearest heavy atom from points 1.5, 3 and 4.5 Å above it, each counted up to 6 Å. Positions are those of the precursor and the atoms that hold it, with the vacuum along +z.", "rates": "Rates are by transition-state theory, from each named method's energies on r²SCAN+rVV10's structures, with a value for each temperature. The spread is the range of the methods' logarithms. rev-vdW-DF2 and optB88-vdW are close kin, so their agreement shows little. Gases are ideal, with their translation, rigid rotation, symmetry number and spin. Vibrations from the clean face are r²SCAN+rVV10's harmonic ones for the same sort of state without the inhibitor, so they leave out any entropy that crowding takes. Estimated vibrations come from a rule of ours, which turns a gas's rigid motions into soft vibrations and is fitted to calculated ones, so their prefactors are only typical ones. On 919 calculated states, most of them outside that fit, it misses the free energy's thermal part by 12% on average (about 13-fold in a rate at 280 °C), and by far more with bulky ligands, so it's shifted to match a like calculated state where there is one. Every site is taken to cover 0.2 nm², to match the calculated one, to ignore its neighbours and to trap each molecule that strikes it while it's empty. Desorption follows from that by detailed balance. “At once” marks a constant over kT/h, about 10¹³ s⁻¹, where this theory fails and no spread is given. A reaction's rate is how fast an unreacted site is converted for good, if that were its only reaction. A product can fall back until its by-product leaves, or until a further step uses it up, which is assumed to take a second. Only the time that a site spends unreacted is counted, so a rate can exceed that step's. The rate includes the wait for a molecule, so it can't exceed the collisions, and methods that all reach that limit may still differ on the barrier. Tunnelling, other conformers and a weakly bound molecule's free gliding are left out, so the spread isn't the whole error. These are single steps on an ideal face, and not rates of growth."}, "known_errors": ["This method's transition states missed our check against measurements: r²SCAN+rVV10 put 18 of 19, mostly of small molecules on silicon and metals, lower against the gas than experiments do, and was off by 0.38 eV on average (76% of their mean size, or 3.7 decades in a rate at 250 °C), and rev-vdW-DF2 by 0.30 eV (59%). A second check judged r²SCAN+rVV10's mean errors by pass marks that we fixed beforehand. Its measurements are mostly of small molecules, and its desorptions mostly of weakly bound ones, near 200 K. The 55 free-energy barriers to desorption from metals were 22% off, mostly too high, which passes, but is no better than guessing one value for all (rev-vdW-DF2 was 30% off, mostly too low, and misses). Without Au and Ag r²SCAN+rVV10's error is 32%, which would miss. The 31 on bare oxides and graphite were 18% off, which passes (rev-vdW-DF2 was 29% off, and misses). The 20 prefactors of desorption were 1.5 decades off, mostly too high, which only just passes, but is no better than guessing one value for all. The 16 free-energy barriers to a first reaction on metals were 26% off, mostly too low, which misses (rev-vdW-DF2 was 26% off, mostly too low, and misses). The 14 free-energy barriers to a layer's decomposition on metals were 51% off, mostly too high, which misses, and is no better than guessing one value for all (rev-vdW-DF2 was 50% off, and misses). The worst was four times too high, in a perfect layer that left its fragments no free site, and 3 more layers gave no value. The 10 chances that a precursor reacts at a collision were 4.2 decades off, too high in 8, which misses, and is no better than guessing one value for all (rev-vdW-DF2 was 4.0 decades off, too high in 8, and misses). About half of those references are our estimates from the dose that saturates a face, whereas the calculation is for its best site. The 12 chances that H₂ or CH₄ reacts at a collision with a metal were 1.6 decades off, too high in 12, which passes (rev-vdW-DF2 was 1.0 decades off, too high in 10, and passes). The 43 full layers' densities were 27% off, which misses. On metals the outcome was right for 42 of 43 molecules that react on heating, and 18 of 27 that leave whole, which misses. Another 5 of its slowest cases hadn't ended. No rate was checked for a precursor of Mo, Ru or Hf, on a native oxide, or for any precursor on a layer.", "The layer is one packing in a small periodic cell, on an ideal slab, and a missing molecule repeats in every cell. A real layer has a range of gaps, and boundaries and dirt, and can spread aside to make room. A co-reactant can also change it, as by hydrolysing a silane's remaining ligands. So these numbers don't say whether a real film grows. No barrier in a layer has been checked against a measurement.", "Forty cases on layers were searched again, from another seed and with twice the effort. In r²SCAN+rVV10, 76 bound states moved by 0.06 eV on average (5% of the binding), and three were lower by 0.2 to 0.9 eV. 126 reactions' tops moved by 0.15 eV (13% of their mean distance from the gas's level): 12 were lower by 0.2 to 1.3 eV, and 14 higher by 0.2 to 1.0. So the fastest rate at 250 °C moved over a hundredfold on 17 of 75 faces. Both searches share their potentials and their rules for sites, and can miss the same path.", "Outside the rates, energies are electronic ones, extrapolated to no smearing, with no zero-point, thermal or entropy terms and no spin–orbit coupling. They hold for this slab and coverage, and the slab's size wasn't varied for this case.", "These are calculated steps on ideal slabs, and no forecast of whether or where a film grows, even where the methods agree. A rule that we built on such steps called 22 of 50 published cases of selective deposition rightly (44%), where always saying “no selectivity” gets 25.", "The TiSi₂(001) slab isn't in its lowest form. The values here count from the slab as it was prepared, unless they say otherwise. We didn't test whether a state has taken a lower form."], "on_the_full_layer": {"the_layer_alone": {"room_above_the_roomiest_site_Å": 2.6, "work_function_eV": 2.82, "dipole_e_Å": 0.92}, "binding": {"doubts": ["Some of these results are doubtful; see the notes after them."], "value": {"quantity": "adsorption energy of the whole precursor, which is negative where it binds", "eV": {"r²SCAN+rVV10": -2.25, "optB88-vdW": -2.06, "rev-vdW-DF2": -1.8}, "agreement": "The slab's 3 methods with dispersion agree on the sign, and span 0.45 eV, or 20% of r²SCAN+rVV10's value."}, "held_by": "the charge that it has traded with the surface, with no bond or hydrogen bond, going by distances", "shortest_distances_Å": {"its Mo to an inhibitor's H": 3.01}, "height_of_its_Mo_above_the_undisturbed_layer's_highest_heavy_atom_Å": 1.6, "bader_charge_of_the_bound_molecule_e": -0.91, "notes_on_the_results": {"doubts": ["The bound precursor is partly or wholly an ion, with no bond to the face or the layer. Such ions repel, so this binding holds only for about one to a cell, and doesn't show that they would fill the sites. No hybrid checked that transfer of charge, which semilocal functionals tend to overstate."]}}, "reactions": [{"sort": "scission of its Mo–Cl bond", "equation": "MoCl₅ → MoCl₄* + Cl*", "outcome": "DFT converged a saddle.", "doubts": ["Some of these results are doubtful; see the notes after them."], "values": [{"quantity": "energy of the saddle, from the layer and the gas apart", "eV": {"r²SCAN+rVV10": -2.2, "optB88-vdW": -2.14, "rev-vdW-DF2": -1.89}, "agreement": "The slab's 3 methods with dispersion agree on the sign, and span 0.31 eV, or 14% of r²SCAN+rVV10's value."}, {"quantity": "barrier, from the bound precursor to the saddle", "eV": {"r²SCAN+rVV10": 0.05, "optB88-vdW": -0.07, "rev-vdW-DF2": -0.1}, "agreement": "The slab's 3 methods with dispersion disagree on the sign, and span 0.15 eV, about a value near zero."}, {"quantity": "that top less the same reaction's on the clean face, each from its own reactants apart, in its own cell and at its own best site, which needn't be the same one", "eV": {"r²SCAN+rVV10": 5.05, "optB88-vdW": 4.66, "rev-vdW-DF2": 4.91}, "agreement": "The slab's 3 methods with dispersion agree on the sign, and span 0.39 eV, or 8% of r²SCAN+rVV10's value."}, {"quantity": "reaction energy with all the products on the surface, from the layer and the gas apart", "eV": {"r²SCAN+rVV10": -2.37, "optB88-vdW": -2.02, "rev-vdW-DF2": -2.0}, "agreement": "The slab's 3 methods with dispersion agree on the sign, and span 0.37 eV, or 16% of r²SCAN+rVV10's value."}], "notes": ["In optB88-vdW the atoms' moments differ much from r²SCAN+rVV10's in the reaction's top.", "In rev-vdW-DF2 the atoms' moments differ much from r²SCAN+rVV10's in the reaction's top."], "states": [{"state": "the reaction's top", "energy_eV": -2.2, "lengths_Å": {"Mo157–Cl159": 3.05, "Mo157–Si88": 2.53, "Cl159–Ti76": 2.39}, "height_of_its_Mo_above_the_undisturbed_layer's_highest_heavy_atom_Å": -2.1, "other_changes_among_the_surface's_own_bonds": "Si69–Si87 and Si94–O99 formed", "bonded_neighbours_Å": {"Ti76": "O144 2.32, Cl159 2.39, 8 Si at 2.60 to 3.15", "Si88": "Si63 2.37, Si95 2.44, Si92 2.76, Mo157 2.53, Ti80 2.83, Ti56 2.87, Ti79 2.88", "Mo157": "Cl158 2.42, Cl160 2.44, Cl161 2.45, Cl162 2.51, Si88 2.53, Si92 2.54", "Cl159": "Ti76 2.39"}, "bader_charges_e": {"Ti76": 1.42, "Si88": -0.06, "Mo157": 1.11, "Cl159": -0.63}, "moments_muB": {"cell": 0.51, "Ti76": -0.03, "Si88": -0.02, "Mo157": 0.77, "Cl159": 0.01}, "work_function_eV": 3.55, "dipole_e_Å": 0.3}, {"state": "the products on the surface", "energy_eV": -2.37, "lengths_Å": {"Mo157–Cl159": 3.86, "Mo157–Si88": 2.48, "Cl159–Ti76": 2.46}, "height_of_its_Mo_above_the_undisturbed_layer's_highest_heavy_atom_Å": -2.2, "other_changes_among_the_surface's_own_bonds": "Si83–O114 and Si94–O99 formed", "bonded_neighbours_Å": {"Ti76": "O144 2.28, Cl159 2.46, Si67 2.64, Si82 2.65, Si84 2.67, Si60 2.69, Si92 2.73, Si91 2.74, Si96 2.91", "Si88": "H141 1.83, Si63 2.46, Si95 2.49, Mo157 2.48, Ti79 2.54, Ti80 2.60, Ti56 2.65, Ti74 3.02", "Mo157": "Cl158 2.42, Cl161 2.43, Cl160 2.43, Cl162 2.44, Si88 2.48, Si92 2.51", "Cl159": "Si87 2.44, Ti76 2.46"}, "bader_charges_e": {"Ti76": 1.41, "Si88": -0.22, "Mo157": 1.12, "Cl159": -0.66}, "moments_muB": {"cell": 1.48, "Ti76": -0.03, "Si88": 0.01, "Mo157": 1.3, "Cl159": 0.0}, "work_function_eV": 3.61, "dipole_e_Å": 0.25}], "positions_Å": {"the reaction's top": "Ti56 0.04 10.86 10.39; Si63 1.00 8.22 10.26; Ti74 2.35 11.71 12.51; Ti76 5.77 8.53 12.50; Ti79 0.22 6.36 13.83; Ti80 -2.15 10.19 12.46; Si88 0.36 8.88 12.45; Si92 3.10 9.10 12.33; Si95 -1.74 7.64 12.38; Mo157 1.84 8.74 14.50; Cl158 2.71 9.36 16.66; Cl159 4.70 7.67 14.46; Cl160 -0.38 8.25 15.36; Cl161 2.12 6.43 15.26; Cl162 1.16 11.15 14.53"}, "notes_on_the_results": {"doubts": ["Its saddle wasn't followed down to the reactants and the products.", "The search moved inhibitors by up to 2.1 Å across the face, and the energies include that. No barrier to those moves was calculated, so the layer may block more than this shows.", "Bonds that the equation doesn't show have changed in the products on the surface (Ti74–O99 and Ti79–O114 parted), and its energy includes that."]}}], "not_searched": ["No further reaction was searched, since in the learned potential the precursor reacts freely with the face itself."], "note_on_the_rates": "They have each molecule wait as the bound ion, whose coverage isn't known. For the gas meeting an empty site, which is an upper limit, the fastest has a log10 rate of 4.1 per site per second at 250 °C in r²SCAN+rVV10.", "rates": {"celsius": [250, 400, 550], "gas_pressure_Pa": 10, "log10_collisions_with_a_site_per_second": [4.1, 4.1, 4.0], "the_whole_molecule": {"vibrations": "estimated", "entropy_of_adsorption_J_per_mol_K_at_400_C_and_1_bar": -172, "desorption": {"log10_prefactor_per_second_at_400_C": 16.8, "arrhenius_activation_energy_eV_at_400_C": {"r²SCAN+rVV10": 2.21, "rev-vdW-DF2": 1.76, "optB88-vdW": 2.03}, "log10_rate_constant_per_second": {"r²SCAN+rVV10": [-4.5, 0.3, 3.3], "rev-vdW-DF2": [-0.2, 3.7, 6.0], "optB88-vdW": [-2.7, 1.7, 4.4], "spread": [4.3, 3.4, 2.7]}}, "log10_share_of_sites_taken_if_it_did_not_react": {"r²SCAN+rVV10": [0.0, 0.0, -0.1], "rev-vdW-DF2": [0.0, -0.1, -2.0], "optB88-vdW": [0.0, 0.0, -0.5], "spread": [0.0, 0.1, 1.9]}}, "reactions": [{"equation": "MoCl₅ → MoCl₄* + Cl*", "note": "By r²SCAN+rVV10 at 250 °C its product mostly falls back, so its rate rests on the assumed further step, and would be higher if that is quicker.", "vibrations": "from the clean face and estimated", "over_its_transition_state_from_the_bound_molecule": {"log10_prefactor_per_second_at_400_C": 10.7, "arrhenius_activation_energy_eV_at_400_C": {"r²SCAN+rVV10": 0.16, "rev-vdW-DF2": 0.01, "optB88-vdW": 0.04}, "log10_rate_constant_per_second": {"r²SCAN+rVV10": [9.2, 9.5, 9.7], "rev-vdW-DF2": [10.6, 10.6, 10.6], "optB88-vdW": [10.3, 10.4, 10.5], "spread": [1.4, 1.1, 0.9]}}, "log10_reverse_rate_constant_per_second": {"r²SCAN+rVV10": [9.6, 10.0, 10.2], "rev-vdW-DF2": [10.2, 10.5, 10.6], "optB88-vdW": [12.4, 12.1, 12.0], "spread": [2.8, 2.1, 1.8]}, "log10_rate_of_first_reaching_its_product_per_site_per_second": {"r²SCAN+rVV10": [4.1, 4.1, 4.0], "rev-vdW-DF2": [4.1, 4.1, 4.0], "optB88-vdW": [4.1, 4.1, 4.0], "spread": [0.0, 0.0, 0.0]}, "log10_rate_per_site_per_second": {"r²SCAN+rVV10": [-0.5, -0.5, -0.6], "rev-vdW-DF2": [0.3, 0.0, -2.0], "optB88-vdW": [-2.1, -1.7, -2.1], "spread": [2.4, 1.7, 1.5]}}]}}, "on_the_layer_with_one_molecule_missing": {"the_layer_alone": {"room_above_the_roomiest_site_Å": 4.1, "work_function_eV": 2.79, "dipole_e_Å": 0.94}, "binding": {"value": {"quantity": "adsorption energy of the whole precursor, which is negative where it binds", "eV": {"r²SCAN+rVV10": -5.62, "optB88-vdW": -5.36, "rev-vdW-DF2": -5.26}, "agreement": "The slab's 3 methods with dispersion agree on the sign, and span 0.36 eV, or 6% of r²SCAN+rVV10's value."}, "held_by": "bonding of its Mo to the face's Si and bonding of its Cl to the face's Ti", "shortest_distances_Å": {"its Cl to the face's Ti": 2.37, "its Mo to the face's Si": 2.53}, "height_of_its_Mo_above_the_undisturbed_layer's_highest_heavy_atom_Å": -1.7, "bader_charge_of_the_bound_molecule_e": -1.84, "changes_among_the_surface's_own_bonds": "Si83–O118 formed"}, "reactions": [{"sort": "scission of its Mo–Cl bond", "equation": "MoCl₅ → MoCl₄* + Cl*"}], "not_searched": ["No further reaction was searched, since in the learned potential the precursor reacts freely with the face itself."], "note_on_the_rates": "The bound precursor hardly leaves at these temperatures, so its metal is taken up however slowly it then reacts.", "rates": {"celsius": [250, 400, 550], "gas_pressure_Pa": 10, "log10_collisions_with_a_site_per_second": [4.1, 4.1, 4.0], "the_whole_molecule": {"vibrations": "estimated", "entropy_of_adsorption_J_per_mol_K_at_400_C_and_1_bar": -220, "desorption": {"log10_prefactor_per_second_at_400_C": 19.4, "arrhenius_activation_energy_eV_at_400_C": {"r²SCAN+rVV10": 5.62, "rev-vdW-DF2": 5.27, "optB88-vdW": 5.36}, "log10_rate_constant_per_second": {"r²SCAN+rVV10": [-34.8, -22.7, -15.1], "rev-vdW-DF2": [-31.4, -20.1, -12.9], "optB88-vdW": [-32.3, -20.7, -13.5], "spread": [3.4, 2.6, 2.2]}}, "log10_share_of_sites_taken_if_it_did_not_react": {"r²SCAN+rVV10": [0.0, 0.0, 0.0], "rev-vdW-DF2": [0.0, 0.0, 0.0], "optB88-vdW": [0.0, 0.0, 0.0], "spread": [0.0, 0.0, 0.0]}}, "reactions": [{"equation": "MoCl₅ → MoCl₄* + Cl*"}]}}, "notes_on_the_results": {"doubts": ["This four-layer slab takes a slight (2×1) distortion, which is calculated and not a measured one."]}, "run_times": ["annealing of the layer with the learned potential PET-MAD and D3(BJ), 2 runs (141 to 156 atoms): 748 to 833 s each on 16 vCPUs (AMD EPYC).", "search for the precursor's poses on the layer with the learned potential PET-MAD and D3(BJ), 2 runs (147 to 162 atoms): 674 to 769 s each on 16 vCPUs (AMD EPYC, Intel Xeon).", "search for the precursor's reaction in the layer with the learned potential PET-MAD and D3(BJ), 2 runs (147 to 162 atoms): 2,907 to 3,472 s each on 16 vCPUs (AMD EPYC).", "r²SCAN+rVV10 relaxation of a molecule in the DFT code, with the learned potential PET-MAD choosing the steps (6 atoms): 104 s on 8 vCPUs (AMD EPYC).", "r²SCAN+rVV10 single point of a molecule in the DFT code, with a search for lower electronic states (6 atoms): 59 s on 8 vCPUs (AMD EPYC).", "r²SCAN+rVV10 relaxation, with the learned potential PET-MAD choosing the steps, 14 runs (141 to 162 atoms): 43 to 2,344 s each on 16 vCPUs (AMD EPYC, Intel Xeon).", "anneals by molecular dynamics, and relaxations with a learned potential, and not DFT, 5 runs (147 to 162 atoms): 140 to 243 s each on one shared H100.", "r²SCAN+rVV10 single point, with a search for lower electronic states, 8 runs (141 to 162 atoms): 480 to 1,464 s each on 16 vCPUs (AMD EPYC, Intel Xeon).", "r²SCAN+rVV10 search for a saddle in the DFT code, with the learned potential PET-MAD choosing the steps, 3 runs (147 to 162 atoms): 2,164 to 4,037 s each on 16 vCPUs (Intel Xeon).", "rev-vdW-DF2 single point, with a search for lower electronic states, 8 runs (141 to 162 atoms): 252 to 833 s each on 16 vCPUs (AMD EPYC, Intel Xeon).", "optB88-vdW single point, with a search for lower electronic states, 8 runs (141 to 162 atoms): 279 to 668 s each on 16 vCPUs (AMD EPYC, Intel Xeon).", "rev-vdW-DF2 single point of a molecule in the DFT code, with a search for lower electronic states (6 atoms): 35 s on 8 vCPUs (AMD EPYC).", "optB88-vdW single point of a molecule in the DFT code, with a search for lower electronic states (6 atoms): 36 s on 8 vCPUs (AMD EPYC)."]}